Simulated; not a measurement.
{"formula": "Y2Pt4ZnGe3", "space_group": "P-4m2", "property": "optical response and colour of a metal", "method": {"name": "r²SCAN", "program": "dft", "known_error": "In our tests on 21 metals, its reflectance near 633 nm missed the measured one by 4 percentage points in the median, but by 19 to 28 in copper, TiN and AuAl₂, and in an earlier test by 38 in VN."}, "notes": ["The spectrum is that of independent particles, without local fields or spin–orbit coupling. The free electrons' damping isn't calculated, but taken as 0.1 eV. The transitions between bands are smeared by 0.1 eV, and their lifetimes, which would smooth peaks and dips, are left out.", "A reflectance is a flat surface's at normal incidence, and the colour is that of its mirror reflection in daylight. They and ε are means over polarisations. The film is free-standing and has that mean ε, and the sunlight is AM1.5G. The sphere is far smaller than the wavelength, and a value for a range is a mean over photon energy. The dip is the lowest clear local minimum from 390 to 750 nm, and its place is only rough.", "The lowest plasmon is taken as the first energy at which ε₁ rises through zero with an ε₂ under 2, or under 5 if that zero is sharp. The strongest peak of energy loss can lie far higher. Over 8 eV ε₁ often grazes zero, so the plasmon can be many eV wide, and another zero could have counted. Its energy hasn't been tested against measurement."], "values": {"unscreened_plasma_energy_of_free_electrons_eV": 4.47, "least_unscreened_plasma_energy_over_polarisations_eV": 3.29, "polarisation_of_plasmon_and_onset": "across c", "lowest_plasmon_eV": 15.28, "interband_onset_eV": null, "reflectance_percent": {"450 nm": 41, "550 nm": 45, "633 nm": 51, "650 nm": 53}, "permittivity_at_633_nm": {"ε1": -3.9, "ε2": 11}, "dip_in_reflectance": {"wavelength_nm": 410, "reflectance_percent": 36}, "interband_ε2": {"0.5 eV": 71, "0.75 eV": 41, "1 eV": 27, "1.25 eV": 19, "1.5 eV": 17, "2 eV": 10, "3 eV": 8.7, "5 eV": 7.8}, "plasmonic_quality_−ε1/ε2_at_633_nm": 0.37, "colour_CIELAB": {"L*": 73, "a*": 5, "b*": 5, "C*": 7}, "sunlight_absorbed_by_an_opaque_piece_percent": 42, "daylight_through_a_10_nm_film_percent": 41, "width_of_hyperbolic_range_eV": 0.0, "absorption_of_a_small_sphere_in_water_um2_per_um3": {"400 to 700 nm": 22, "700 to 1350 nm": 7.1}, "mean_interband_ε2_from_800_to_2500_nm": 31}, "structure": {"cell": {"a": 4.203, "c": 10.333}, "sites": [["Y", "2g", 0, 0.5, 0.2537], ["Pt", "1a", 0, 0, 0], ["Pt", "1b", 0.5, 0.5, 0], ["Pt", "2g", 0, 0.5, 0.6348], ["Zn", "1c", 0.5, 0.5, 0.5], ["Ge", "1d", 0, 0, 0.5], ["Ge", "2g", 0, 0.5, 0.8661]], "relaxed_in": "r²SCAN", "starting_structure": "a calculated one from the Alexandria database"}, "ground_state": {"method": "r²SCAN", "program": "dft", "energy_above_hull_meV_per_atom": 23, "magnetic_order": "none"}, "notes_on_the_results": {"notes": ["The free electrons' plasma energy is 4.47 eV (5.0 across c and 3.3 along c). The plasmon is given for light polarised across c, where the crystal conducts best. That polarisation's ε₁ first rises through zero at 2.04 eV, but with an ε₂ of 9.7 that is too damped to count as a plasmon. The lowest zero that is sharp, or has little loss, is the plasmon at 15.28 eV.", "Up to 8 eV, the mean ε₂ of the transitions between bands has a local peak of 11 at 3.7 eV. For light polarised across c, the ε₂ of the transitions between bands is already over 1 at 0.3 eV, the lowest energy that is looked at, so no onset is given. A clear window, in which it stays under 1 just above the plasmon, is looked for only where the plasmon lies under 5 eV.", "At 633 nm, by axis, ε is −1.1 + 9.8i across c and −9.6 + 12i along c. Depending on the polarisation, it reflects 44% across c and 65% along c, a contrast of 21 points.", "The absorption of a small sphere of it in water has no strong, clear peak between 0.5 and 5 eV, but rises to 54 μm² per μm³ by 5 eV. The sphere's plasmon needs ε₁ near −3.5 and a small ε₂.", "From 4.91 eV to 6.94 eV, ε₁ is negative for one polarisation and positive for another, and that is the widest of several such stretches. But to count as hyperbolic it has to be larger in size than ε₂ in both, and no such range is 0.05 eV wide. Within that stretch it comes nearest at 5.43 eV, where ε is 1.6 + 6.6i across c and −1.8 + 7.3i along c."]}, "run_times": {"this_property": ["r²SCAN single point with independent-particle optics (10 atoms, 300 k-points, 75-point k-mesh for the optics, 162 bands, k·p interpolation between the k-points): 2.1 min on 4 vCPUs (AMD EPYC)."]}}